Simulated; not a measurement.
{"formula": "V2Cr3", "space_group": "I4/mmm", "property": "magnetic ground state among collinear orders", "method": {"name": "r²SCAN", "program": "dft", "known_error": "On metals of V to Ni other than oxides and halides in our tests, it told rightly whether a magnet has a net moment or is an antiferromagnet in 82 of 96, made strong magnets' net moments 14% too large on average, and gave moments to 13 of 22 that have no magnetic order. Its competing phases and elements may have used any of our builds. Put on one zero, their energies agreed within 0.13 meV per atom in nine of ten, but about one magnetic run in fifty ended in another state."}, "notes": ["The moments are spins alone, and a site's is that within a sphere whose radius is about 0.4 of its atom's shortest bond.", "A label such as Cr1 counts that element's sites, in the structure's order.", "r²SCAN puts the magnetic metals Cr, Fe and Co too low in energy beside many of their compounds, so one that has been made can seem unstable, most of all where that element is among its competing phases.", "Plain r²SCAN's moments in the antiferromagnetic metals that we tested were about right where the measured ones are large, but 1 to 2 μB too high where those are about 2 μB or less. Plain r²SCAN also gives moments, small or large, to many metals that have no magnetic order."], "caution": "Some of these results are doubtful; see the notes after them.", "values": {"magnetic_order": "antiferromagnetic", "kind_of_order_is_decided_in_this_method": true, "net_moment_μB_per_formula_unit": 0.0, "site_moments_μB": {"V": [1.08, -1.08], "Cr1": [1.57, -1.57], "Cr2": [2.02, -2.02]}, "list_of_orders": [{"order": "the ground state's order (spins opposed in all of the Cr2–Cr2 pairs at 2.52 Å and all of the Cr1–V pairs at 2.53 Å)", "energy_meV_per_magnetic_atom": -73}, {"order": "spins opposed in all of the Cr2–Cr2 pairs at 2.52 Å and half of the Cr1–V pairs at 2.53 Å (0.4 to 1.0 μB on V)", "energy_meV_per_magnetic_atom": -59}, {"order": "spins opposed in none of the Cr2–Cr2 pairs at 2.52 Å and all of the Cr1–V pairs at 2.53 Å (0.6 μB on V and 0.2 to 1.3 μB on Cr)", "energy_meV_per_magnetic_atom": 0}]}, "structure": {"cell": {"a": 2.937, "c": 14.774}, "sites": [["V", "4e", 0, 0, 0.4021], ["Cr", "2a", 0, 0, 0], ["Cr", "4e", 0, 0, 0.2018]], "relaxed_in": "r²SCAN", "starting_structure": "a calculated one from the Alexandria database"}, "ground_state": {"method": "r²SCAN", "program": "dft", "energy_above_hull_meV_per_atom": 25}, "notes_on_the_results": {"notes": ["By their coarse meshes of k-points, the list's energies can be several meV off.", "Spins are opposed in all of the Cr2–Cr2 pairs at 2.52 Å and in all of the Cr1–V pairs at 2.53 Å. The spins form alternating (100) layers, 1.5 Å apart.", "This is the lowest state found from 36 collinear starts. The list's distances and energies, per V or Cr atom, are from rougher runs with fewer k-points, on one structure close to the final one. With the two compared states relaxed and with the full k-points, this state lies 41 meV per V or Cr atom below the state that parallel spins led to. Some spins of a parallel start turned over by themselves, so there is no relaxed parallel state to compare with."]}}